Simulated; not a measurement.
{"property": "XPS core-level shifts at a defect", "host": "Hf₀.₅Zr₀.₅O₂ in hafnia's polar orthorhombic form, with Hf and Zr in alternate (001) planes", "formula": "HfZrO4", "space_group": "Pc", "defect": "C on a site of O next to F on a site of O", "symbol": "C_O–F_O(-3)", "charge": -3, "series": ["Core-level shifts of C in Hf₀.₅Zr₀.₅O₂ in hafnia's polar orthorhombic form, with Hf and Zr in alternate (001) planes", "Core-level shifts of F in Hf₀.₅Zr₀.₅O₂ in hafnia's polar orthorhombic form, with Hf and Zr in alternate (001) planes", "Core-level shifts of the host's atoms around a guest on a site of O next to F on a site of O in Hf₀.₅Zr₀.₅O₂ in hafnia's polar orthorhombic form, with Hf and Zr in alternate (001) planes"], "method": "Every value is calculated by DFT, and not measured, in the plane-wave PAW program VASP 6.6.1. The cell has 144 sites, on a lattice from r²SCAN in our DFT code, with one mean-value k-point, a cutoff of 410 eV and the PAW files C, F, Hf_sv_GW, O and Zr_sv. The start is the lowest state of this charge in an earlier search of many sites, shapes and spins, in r²SCAN and HSE06. Its relaxation is in the meta-GGA r²SCAN, as a closed shell. That state's bonds, charges and core levels are used to choose at most three atoms, within 5.5 Å of the defect. On that structure, r²SCAN, the screened hybrid HSE06 and the GGA PBEsol give each one's binding energy as the difference of two total energies (ΔSCF), without and with a whole core hole. Its electron leaves the cell, the valence electrons relax, and the atoms and the other core electrons are held. The hole has no spin, and there is no spin–orbit coupling. Such an energy holds a constant of the PAW file, so only its shift is given, from a reference in the same supercell. Our own code aligns each cell with the perfect one by its far atoms' core levels, and takes out the potential of a charged defect's images, as Kumagai and Oba's point charges (Phys. Rev. B 89, 195205) in the crystal's calculated static permittivity. Bader charges are from critic2, with the smooth valence density summed in the whole density's basins, so they can differ from all-electron ones. The warm-ups start from neutral atoms' density, which in a charged cell draws a harmless warning from VASP's mixer (BRMIX).", "definitions": "A positive shift is to a higher binding energy. It's that between two peaks of one sample, with one Fermi level, in the limit of few defects. A defect that moves the Fermi level also moves all the peaks together, which isn't counted. A charged defect's own potential is counted, with no screening by free carriers or by a nearby defect of the other sign. The initial-state part is from the Kohn–Sham core level in the ground state, and the screening part is the rest, which is negative where the electrons screen the hole better than at the reference. The final state is the one that an SCF with a closed shell reached, and there are no satellites, widths or intensities. Few atoms lie beside a dilute defect, so a shift doesn't show that its peak could be seen. A small v is a vacancy.", "lab_check": "This method missed its lab check, whose mark was a mean miss of 25%. On 36 shifts of a host's atom with one or two known bonds changed, r²SCAN's mean miss was 0.63 eV, or 56% of the measured shifts' mean size (59% in HSE06 and 52% in PBEsol). Of the 34 that were measured at 0.3 eV or more, it gave 33 the right sign and 1 almost no shift, but it gave the smaller shift of Si–H in silicon the wrong sign. All are lines of O, C, Si, Ge or As, so no metal's line was checked, and none was measured at a lone defect in a bulk crystal. They are of the same bond at a surface, at an interface or in a film, where its strain, screening and charge differ. Our shift was too large in 13 of the 14 where our defect was charged (mostly O–H), and too small in 15 of the 22 where it was neutral. On 6 shifts between two forms of a guest, mostly in heavily doped or implanted samples, r²SCAN's mean miss was 2.55 eV (89%), with every sign right. Most of that miss is from two shifts in SiO₂ between forms of opposite charge, which it made about 2.5 times too large.", "known_error": "In our tests in r²SCAN, a cell about twice as large moved 35 shifts at 16 charged defects by a mean 0.02 eV (1.5% of their mean size) and at most 0.08, and 12 shifts at 6 neutral ones by a mean 0.04 eV (6%) and at most 0.15, at a deep defect in silicon. A cutoff of 600 eV with harder PAW files for the light elements moved 20 shifts by a mean 0.01 eV (0.7%). Like atoms' core levels in the perfect cells differ by up to 0.04 eV, and mostly by under 0.01, so a shift of under 0.1 eV means little. Searching 61 defects again, with three times the random moves, found a lower state at 7 of their 183 stable charges (4%).", "notes": ["In our tests on a few gas molecules, this PAW file for Hf, with its frozen core, made Hf 4f shifts from the HfO₂ molecule's line about 0.3 eV (19%) larger than all-electron ΔSCF's in PySCF."], "lines": [{"line": "C 1s", "atom": "C1", "which": "the defect's own C", "neighbours_in_r²SCAN": "2 Hf at 2.10 to 2.11 Å, 2 Zr at 2.11 to 2.13 Å and 3 O at 2.66 to 2.72 Å", "Bader_charge_in_r²SCAN_e": -1.82, "against": "the line of C_O(-2) in the same crystal", "shift_eV": {"r²SCAN": -0.02, "HSE06": -0.03, "PBEsol": -0.02}, "agreement_between_methods": "The three methods agree that it's within 0.1 eV of zero. They span 0.01 eV.", "parts_in_r²SCAN_eV": {"initial_state": 0.02, "screening": -0.04}, "alignment_and_images_included_in_r²SCAN_eV": -0.11, "reference_sites_in_r²SCAN": [{"neighbours": "2 Hf at 2.09 to 2.15 Å, 2 Zr at 2.10 to 2.13 Å and 3 O at 2.63 to 2.64 Å", "Bader_charge_e": -1.77}]}, {"line": "F 1s", "atom": "F2", "which": "the defect's own F", "neighbours_in_r²SCAN": "2 Hf at 2.13 to 2.43 Å, 1 Zr at 2.14 Å and 6 O at 2.41 to 2.73 Å", "Bader_charge_in_r²SCAN_e": -0.8, "against": "the line of F_O(+1) in the same crystal", "shift_eV": {"r²SCAN": -0.76, "HSE06": -0.79, "PBEsol": -0.72}, "agreement_between_methods": "The three methods agree on the sign. They span 0.07 eV, or 9% of their mean size.", "parts_in_r²SCAN_eV": {"initial_state": -0.76, "screening": 0.0}, "alignment_and_images_included_in_r²SCAN_eV": -0.51, "reference_sites_in_r²SCAN": [{"neighbours": "2 Hf at 2.14 to 2.28 Å, 1 Zr at 2.32 Å and 5 O at 2.49 to 2.73 Å", "Bader_charge_e": -0.81}]}, {"line": "Hf 4f", "atom": "Hf5", "which": "the Hf whose bonds the defect changes most, or one of several such, which is on or near a site of its own, 2.1 Å from the nearest part of the defect", "neighbours_in_r²SCAN": "5 O at 2.08 to 2.28 Å, 1 C at 2.11 Å and 1 F at 2.43 Å", "Bader_charge_in_r²SCAN_e": 2.49, "against": "the line of Hf in the perfect crystal", "shift_eV": {"r²SCAN": -1.18, "HSE06": -1.22, "PBEsol": -1.09}, "agreement_between_methods": "The three methods agree on the sign. They span 0.13 eV, or 11% of their mean size.", "parts_in_r²SCAN_eV": {"initial_state": -0.84, "screening": -0.34}, "alignment_and_images_included_in_r²SCAN_eV": -0.37, "reference_sites_in_r²SCAN": [{"neighbours": "7 O at 2.04 to 2.25 Å", "Bader_charge_e": 2.66}]}], "structure_in_r²SCAN": {"shape": "One C lies on a 4-fold site of O, with 2 Hf at 2.10 to 2.11 Å, 2 Zr at 2.11 to 2.13 Å and 3 O at 2.66 to 2.72 Å. One F lies 0.32 Å from a 3-fold site of O, with 2 Hf at 2.13 to 2.43 Å, 1 Zr at 2.14 Å and 6 O at 2.41 to 2.73 Å. Those two atoms are 3.40 Å apart. Of the host's other atoms, these have drawn together: O–Hf from 3.28 to 2.36 Å. The site of O that holds C is of kind 1 of 4, which has 2 Hf at 2.12 to 2.24 Å and 2 Zr at 2.15 to 2.26 Å in the perfect crystal. The site of O that holds F is of kind 3 of 4, which has 2 Hf at 2.04 to 2.13 Å and 1 Zr at 2.17 Å in the perfect crystal.", "largest_force_eV_per_Å": 0.03, "triplet_above_the_closed_shell_at_this_structure_and_k_point_eV": 0.76, "nearest_and_most_shifted_atoms": {"columns": "atom, x, y and z (Å from the defect's middle), Bader charge (e), and initial-state shift (eV; C 1s, F 1s, Hf 4f, O 1s and Zr 3d) from its own site in the perfect crystal, or for one of the defect's own atoms from its reference", "rows": ["C1 -0.315 -1.220 1.138 -1.82 +0.02", "F2 0.315 1.220 -1.137 -0.80 -0.76", "Hf3 1.112 -2.160 -0.086 +2.51 -0.94", "Zr4 0.551 0.179 2.457 +2.04 -1.91", "Hf5 -1.511 0.013 -0.090 +2.49 -0.84", "Hf6 1.111 2.794 0.052 +2.67 -0.02", "Zr7 -1.782 -2.158 2.372 +2.47 -1.19", "Zr8 0.856 0.034 -2.837 +2.66 -0.40", "O9 -0.624 1.553 1.057 -1.35 -0.42", "O10 -0.449 -1.134 -1.514 -1.35 -0.32", "O11 2.845 1.778 -0.800 -1.33 -0.36", "O12 -0.934 1.110 -3.477 -1.32 -0.38", "O13 -0.451 3.764 -1.350 -1.35 -0.44", "O14 -0.399 -1.367 3.797 -1.34 -0.57", "O15 -3.002 -0.831 1.080 -1.35 -0.30", "O16 1.687 1.792 -3.429 -1.32 -0.34", "O17 2.534 -0.983 1.037 -1.31 -0.69", "O18 2.221 -0.861 3.633 -1.35 -0.63", "Hf19 -1.460 0.113 4.875 +2.41 -0.95", "Zr20 -1.734 2.593 2.501 +2.33 -0.81"]}, "references": {"C_O(-2)": "One C lies on a 4-fold site of O, with 2 Hf at 2.09 to 2.15 Å, 2 Zr at 2.10 to 2.13 Å and 3 O at 2.63 to 2.64 Å. The site of O that holds C is of kind 1 of 4, which has 2 Hf at 2.12 to 2.24 Å and 2 Zr at 2.15 to 2.26 Å in the perfect crystal.", "F_O(+1)": "One F lies on a 3-fold site of O, with 2 Hf at 2.14 to 2.28 Å, 1 Zr at 2.32 Å and 5 O at 2.49 to 2.73 Å. The site of O that holds F is of kind 3 of 4, which has 2 Hf at 2.04 to 2.13 Å and 1 Zr at 2.17 Å in the perfect crystal."}, "primitive_cell_Å": ["0.0000 5.0511 0.0000", "-0.0077 0.0000 5.0781", "5.2654 0.0000 -0.0080"], "supercell_matrix": [[-2, 1, -1], [1, -2, -1], [-1, -2, 1]], "nearest_image_Å": 12.5}, "run_times": ["r²SCAN relaxation in VASP, with core levels and a triplet's single point, 3 runs (144 atoms): 876 to 1,047 s each on 16 vCPUs (AMD EPYC).", "r²SCAN relaxation of the perfect cell in VASP, with core levels (144 atoms): 748 s on 16 vCPUs (AMD EPYC).", "r²SCAN single point in VASP, and its Bader charges in critic2, 4 runs (144 atoms): 203 to 341 s each on 16 vCPUs (AMD EPYC, Intel Xeon).", "r²SCAN single points without a core hole and with each, in VASP, from a semilocal warm-up, 5 runs (144 atoms): 438 to 1,071 s each on 16 vCPUs (AMD EPYC, Intel Xeon).", "HSE06 single point without a core hole, in VASP, from a semilocal warm-up, 4 runs (144 atoms): 1,034 to 1,379 s each on 16 vCPUs (AMD EPYC, Intel Xeon).", "HSE06 single point with a core hole, in VASP, from a semilocal warm-up, 10 runs (144 atoms): 953 to 1,787 s each on 16 vCPUs (AMD EPYC, Intel Xeon).", "PBEsol single points without a core hole and with each, in VASP, from a semilocal warm-up, 5 runs (144 atoms): 162 to 723 s each on 16 vCPUs (AMD EPYC, Intel Xeon).", "PBEsol single point without a core hole, in VASP, from a semilocal warm-up (144 atoms): 122 s on 16 vCPUs (AMD EPYC)."]}